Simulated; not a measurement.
{"formula": "Ba3Bi2O", "space_group": "Cmcm", "property": "plasma frequency and Fermi velocity", "method": {"name": "r²SCAN+rVV10", "program": "The DFT code and BoltzTraP2 26.3.1", "known_error": "In our tests on 28 metals, its plasma frequencies missed the measured ones by 13% in the median and were mostly too high, most of all in the magnets Fe and FeSn, at 1.7 and 2.6 times the measured."}, "notes": ["BoltzTraP2 interpolated the bands from 273 irreducible k-points. The sums over the Fermi surface are at 300 K, without spin–orbit coupling. The plasma frequency is Drude's, unscreened. All electrons are taken to have one mean free path λ, which isn't calculated. Correlations that make electrons heavier are left out."], "caution": "Some of these results are doubtful; see the notes after them.", "values": {"plasma_frequency_eV": 3.62, "rms_fermi_velocity_1e5_m_per_s": 9.72, "resistivity_times_mean_free_path_1e-16_ohm_m2": 36.5, "lowest_plasma_frequency_eV": 0.19, "highest_plasma_frequency_eV": 5.08, "resistivity_times_mean_free_path_along_best_axis_1e-16_ohm_m2": 17.9, "resistivity_times_mean_free_path_along_worst_axis_1e-16_ohm_m2": null}, "structure": {"cell": {"a": 4.038, "b": 27.169, "c": 7.676}, "sites": [["Ba", "4c", 0, 0.2044, 0.25], ["Ba", "8f", 0, 0.408, 0.0047], ["Bi", "4c", 0, 0.0025, 0.25], ["Bi", "4c", 0, 0.819, 0.25], ["O", "4c", 0, 0.6461, 0.25]], "relaxed_in": "r²SCAN+rVV10", "starting_structure": "a calculated one from the Alexandria database"}, "ground_state": {"method": "r²SCAN+rVV10", "program": "dft", "energy_above_hull_meV_per_atom": 58, "magnetic_order": "none"}, "notes_on_the_results": {"notes": ["The plasma frequency is 5.08 eV along a, 3.67 along c and 0.19 along b, with a root mean square of 3.62. On their own k-mesh, these sums have 0.19 states per eV and atom at the Fermi level.", "The resistivity times λ is 17.9 × 10⁻¹⁶ Ω m² along a, 38.4 along c and 13000 along b, with a harmonic mean of 36.5. A product of over 999 isn't given as a value, since it is only rough, and the k-mesh's noise can make it far too low.", "A plasma frequency under 0.2 eV may be mostly the k-mesh's noise.", "The remaining notes are on the crystal's structure and ground state.", "Another structure of this formula, one built by analogy with a form of Ba₃Sb₂O, in space group Pbam, lies 30 meV per atom below the crystal."]}, "run_times": {"this_property": ["r²SCAN+rVV10 single point with band energies, 5 runs (12 atoms, 120 k-points): from 15 s (bands at 51 k-points) to 41 s (bands at 320 k-points) on 16 vCPUs (AMD EPYC), summing to 2.5 min.", "BoltzTraP2, band interpolation and Boltzmann transport, 3 runs (12 atoms, 5 bands): from 5 s (108 irreducible k-points) to 6 s (51 irreducible k-points) on 4 vCPUs (AMD EPYC), summing to 16 s.", "Together these used 40 vCPU-minutes."]}}